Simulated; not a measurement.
{"formula": "Rb2NaNiF6", "space_group": "I4/mmm", "property": "dielectric response", "method": {"name": "r²SCAN+U (U = 2.4 eV on Ni) finite displacements for the vibrations and the Born charges, by forces and Berry phases, and HSE06 perturbation theory for the electronic permittivity, at 0 K, in its magnetic order", "program": "dft", "known_error": "In our tests of this method on magnetic insulators in which HSE06 gave a value, most of them with a U, the electronic permittivity was typically 5% from the measured one (12 crystals, whose mean errors reached 10%), and the static one typically 7% (15, many measured at room temperature, whose mean errors reached 21%)."}, "notes": ["Perturbation theory here doesn't take r²SCAN with spin, so the electronic permittivity is HSE06's, on the same structure.", "The indices and the reflectance, at normal incidence, hold well below the gap and above the vibrations, and the polarisability is by Clausius and Mossotti's relation. A single permittivity is a mean over directions, and the single index and the reflectance follow from the mean electronic permittivity. The principal indices are listed lowest first, and the birefringence is their spread.", "Tensors have x along a and y in the plane of a and b, and a Born tensor is that of the atom at its site's listed position, with a row for each direction of the field. An element's sites are numbered in the structure's order.", "The listed frequencies are harmonic, at Γ and transverse, with each degenerate set given once, and a negative one is imaginary. Stability away from Γ wasn't calculated.", "The remaining notes are on the crystal's structure and ground state.", "In our tests on five chlorides and bromides, the gap in r²SCAN with a U was up to 1.5 eV too narrow. We have tested no fluoride, whose gap may be several eV too narrow.", "r²SCAN+U can choose the wrong magnetic order, or give one to a crystal that really has none.", "With a U, an order of the d orbitals can distort a crystal far more than it really does."], "caution": "Some of these results are doubtful; see the notes after them.", "values": {"static_permittivity": null, "electronic_permittivity": 2.27, "ionic_permittivity": null, "refractive_index": 1.51, "principal_refractive_indices": [1.497, 1.497, 1.522], "birefringence": 0.025, "reflectance_below_the_gap": 0.041, "electronic_polarisability_Å3_per_formula_unit": 10.2, "static_permittivity_tensor": null, "electronic_permittivity_tensor": [[2.24, 0, 0], [0, 2.24, 0], [0, 0, 2.32]], "born_charges_e": [{"site": "Rb", "mean": 1.23, "tensor": [[1.22, 0, 0], [0, 1.22, 0], [0, 0, 1.26]]}, {"site": "Na", "mean": 1.28, "tensor": [[1.25, 0, 0], [0, 1.25, 0], [0, 0, 1.33]]}, {"site": "Ni", "mean": 2.22, "tensor": [[2.19, 0, 0], [0, 2.19, 0], [0, 0, 2.29]]}, {"site": "F1", "mean": -0.9, "tensor": [[-0.61, 0, 0], [0, -0.61, 0], [0, 0, -1.49]]}, {"site": "F2", "mean": -1.04, "tensor": [[-1.17, -0.28, 0], [-0.28, -1.17, 0], [0, 0, -0.79]]}], "infrared_active_frequencies_cm-1": [117, 119, 200, 212, 220, 291, 321, 457, 611], "permittivity_that_each_adds": null, "other_optical_frequencies_cm-1": [-43, 97, 99, 108, 116, 210, 251, 270, 444, 543], "highest_polar_longitudinal_frequency_cm-1": 653}, "structure": {"cell": {"a": 5.941, "c": 8.189}, "sites": [["Rb", "4d", 0, 0.5, 0.25], ["Na", "2a", 0, 0, 0], ["Ni", "2b", 0, 0, 0.5], ["F", "4e", 0, 0, 0.2813], ["F", "8h", 0.2702, 0.2702, 0]], "relaxed_in": "r²SCAN+U (U = 2.4 eV on Ni)", "starting_structure": "a calculated one from the Materials Project"}, "ground_state": {"method": "r²SCAN+U", "program": "dft", "energy_above_hull_meV_per_atom": 0, "magnetic_order": "ferromagnetic", "kind_of_order_is_decided_in_this_method": false}, "notes_on_the_results": {"notes": ["The static permittivity is too unsure to count as a result. A vibration at Γ is imaginary, at 43i cm⁻¹, so in r²SCAN+U the crystal would distort, unless zero-point motion or heat holds it. The ions' response holds only at a minimum. Moving the atoms along the vibration at 43i cm⁻¹ would lower the space group to Fmmm. As calculated, the static permittivity would be 5.35 in the plane of a and b and 5.72 along c, with a mean of 5.47.", "The lowest optical vibration's kinetic energy is 100% F, and the highest one's 57% F and 43% Ni.", "By site, the lowest vibration's kinetic energy is 100% F2.", "Where the gap without exact exchange is narrow or closed, as it is here, HSE06's electronic permittivity can be far off.", "The structure's symmetry forbids piezoelectricity.", "For comparison, the crystal was relaxed again and calculated wholly in PBEsol, with a U of 6.2 eV on Ni. Its volume there is 0.6% larger. Its gap on the k-mesh is then 0.96 eV. That gives a mean electronic permittivity of 2.51 and no firm static one, with the lowest vibration at 92i cm⁻¹. That relaxation, and any run in PBEsol with phonons or Berry phases, count in this record's times, but not in its values.", "The remaining notes are on the crystal's structure and ground state.", "The crystal's relaxation began in space group Fm-3m with 10 atoms in the primitive cell, and didn't keep that symmetry.", "The magnetic order is undecided, since the lowest states are too close to rank with confidence.", "The gap depends on the order: in r²SCAN+U and on the same k-points, another state, with opposed spins and no net moment, has a gap that is 0.23 eV wider."]}, "run_times": {"this_property": ["r²SCAN+U finite-difference Γ-point phonons with their ground state (10 atoms, 144 k-points, spin-polarised): 63 s on 16 vCPUs (AMD EPYC).", "r²SCAN+U single point with Berry-phase polarisation, 10 runs (10 atoms, 7×7×7 k-mesh, spin-polarised): 13 to 37 s each on 4 vCPUs (Intel Xeon), summing to 4.2 min.", "r²SCAN+U single point with Berry-phase polarisation, 3 runs (10 atoms, 7×7×7 k-mesh, spin-polarised): 26 to 90 s each on 16 vCPUs (Intel Xeon), summing to 2.5 min.", "HSE06 single point (10 atoms, 75 k-points, spin-polarised): 94 s on 16 vCPUs (Intel Xeon).", "HSE06 DFPT permittivity and Born charges with their ground state (10 atoms, 75 k-points, further k-points of its own for the field's response, spin-polarised): 5.9 min on 32 vCPUs (Intel Xeon).", "PBEsol+U single point, 5 runs (10 atoms, spin-polarised): from 7 s (75 k-points) to 16 s (7×7×7 k-mesh) on 4 vCPUs (AMD EPYC), summing to 44 s.", "PBEsol+U search for the lowest filling of the orbitals, 2 runs (10 atoms, 16 k-points, spin-polarised, light settings): 3 to 12 s each on 4 vCPUs (AMD EPYC).", "PBEsol+U relaxation (10 atoms, 75 k-points, spin-polarised, 7 steps): 16 s on 4 vCPUs (AMD EPYC).", "PBEsol+U single point with band energies (10 atoms, 7×7×7 k-mesh, bands at 96 k-points, spin-polarised): 10 s on 16 vCPUs (AMD EPYC).", "PBEsol+U single point with band energies, 2 runs (10 atoms, 7×7×7 k-mesh, spin-polarised): 13 s (bands at 11 k-points) and 15 s (bands at 16 k-points) on 4 vCPUs (AMD EPYC).", "PBEsol+U DFPT Γ-point phonons, permittivity and Born charges with their ground state (10 atoms, 144 k-points, further k-points of its own for the field's response, spin-polarised): 33 s on 16 vCPUs (AMD EPYC).", "Together these used 5.1 vCPU-hours."]}}